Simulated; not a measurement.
{"formula": "C14H10N6S4Zn", "space_group": "P2_12_12", "property": "Bader charges", "method": {"name": "r²SCAN+rVV10, with Bader's analysis of the density", "program": "our DFT code", "known_error": "In our tests on over 100 crystals, our DFT code's and VASP's mean charges of an element differed by 0.01 e in the median, and by about 0.3 e at most, in perchlorates, where our DFT code's match a calculation with all the electrons."}, "notes": ["Sites are numbered by element in the order of the structure's list, and are given only where an element's atoms differ by 0.05 e or more.", "A Bader charge is not an oxidation state: in a salt it's usually smaller, and in an alloy it also counts how the atoms share the space.", "Our own script averages the atoms' charges, and gives any maximum of the density on a bond between two like atoms of a non-metal or metalloid to those atoms."], "caution": "The crystal's structure or ground state is in some doubt; see the notes after the results.", "values": {"mean_charges_e": {"Zn": 1.38, "C": 0.31, "N": -1.42, "H": 0.22, "S": 0.17}, "charges_of_unlike_sites_e": {"C1": 0.04, "C2": 0.0, "C3": 0.54, "C4": 0.5, "C5": 0.04, "C6": 0.55, "C7": 0.49, "N1": -1.46, "N2": -1.45, "N3": -1.35, "H1": 0.12, "H2": 0.17, "H3": 0.12, "H4": 0.5, "H5": 0.17}, "mean_basin_volumes_Å3": {"Zn": 11.1, "C": 10.4, "N": 18.1, "H": 5.1, "S": 30.7}}, "structure": {"cell": {"a": 12.85, "b": 12.652, "c": 5.391}, "sites": [["Zn", "2a", 0, 0, 0.1842], ["C", "4c", 0.0343, 0.3807, 0.132], ["C", "4c", 0.0365, 0.4551, 0.9413], ["C", "4c", 0.0817, 0.8233, 0.8363], ["C", "4c", 0.1022, 0.2967, 0.1247], ["C", "4c", 0.109, 0.4448, 0.7505], ["C", "4c", 0.17, 0.0547, 0.5684], ["C", "4c", 0.1766, 0.3604, 0.7536], ["N", "4c", 0.047, 0.8834, 0.9802], ["N", "4c", 0.1107, 0.0511, 0.4029], ["N", "4c", 0.1705, 0.2893, 0.9375], ["H", "4c", 0.0225, 0.6151, 0.2801], ["H", "4c", 0.1033, 0.2334, 0.2596], ["H", "4c", 0.1153, 0.5029, 0.6039], ["H", "4c", 0.217, 0.2228, 0.9279], ["H", "4c", 0.2362, 0.3465, 0.6144], ["S", "4c", 0.1294, 0.7381, 0.6433], ["S", "4c", 0.2468, 0.5581, 0.206]], "relaxed_in": "r²SCAN+rVV10", "starting_structure": "a measured one from the Crystallography Open Database"}, "ground_state": {"method": "r²SCAN+rVV10", "program": "our DFT code", "energy_above_hull_meV_per_atom": 227, "magnetic_order": "none"}, "notes_on_the_results": {"notes": ["The remaining notes are on the crystal's structure and ground state.", "In our tests on crystals of molecules, so narrow a gap in r²SCAN+rVV10 was typically 25 to 40% narrower than HSE06's, which may itself be too narrow."]}, "run_times": {"this_property": ["Our DFT code, r²SCAN+rVV10 single point with Bader charges (70 atoms, 40 k-points): 77 s on 16 vCPUs (Intel Xeon)."]}}